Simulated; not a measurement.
{"formula": "Y2AsTe", "space_group": "P6_3/mmc", "property": "electric field gradients and quadrupole couplings", "method": {"name": "r²SCAN+rVV10", "program": "dft", "known_error": "In our tests on 74 crystals, 83 quadrupole couplings of various elements lay typically 10% from the measured ones, and within 25% four times in five, though small ones can be far off."}, "notes": ["The gradients are for atoms at rest. Vzz is the tensor's principal value of largest size. A coupling is the size of eQVzz/h, for the isotope's tabulated quadrupole moment Q (Stone, IAEA, INDC(NDS)-0833, 2021).", "Spin–orbit coupling is left out, which can move the gradients at and beside Te. In our tests it moved some heavy elements' by next to nothing, and Bi's in Bi₂Se₃ by over half."], "caution": "Some of these results are doubtful; see the notes after them.", "values": {"sites": {"Y": {"Vzz_1e21_V_per_m2": -0.71, "asymmetry": 0.0}, "As": {"Vzz_1e21_V_per_m2": 1.82, "asymmetry": 0.0, "Vzz_axis": "along c", "isotope": "75As", "quadrupole_coupling_size_MHz": 13.7, "highest_NQR_line_MHz": 6.85}, "Te": {"Vzz_1e21_V_per_m2": 3.79, "asymmetry": 0.0}}}, "structure": {"cell": {"a": 4.166, "c": 14.221}, "sites": [["Y", "4f", "1/3", "2/3", 0.6081], ["As", "2a", 0, 0, 0], ["Te", "2c", "1/3", "2/3", 0.25]], "relaxed_in": "r²SCAN+rVV10", "starting_structure": "a guess, made by putting other elements into another crystal's structure, and relaxing or resizing it with learned potentials"}, "ground_state": {"method": "r²SCAN+rVV10", "program": "dft", "energy_above_hull_meV_per_atom": 0, "magnetic_order": "none"}, "notes_on_the_results": {"notes": ["By Löwdin's projections, As's p orbital along the axis of Vzz holds 1.36 electrons, and the two across it 1.35 each on average. These counts move charge from anions to cations, so they compare only between sites with like neighbours, and to about 0.03 electron. In our tests an imbalance of under 0.2 electron followed the gradient poorly.", "At Y and Te, a coarser mesh of k-points may change the gradient by up to a quarter, or by 0.04 × 10²¹ V/m² where it is small.", "The remaining notes are on the crystal's structure and ground state.", "Learned potentials relaxed some other structures of this formula and put them higher, and DFT didn't calculate them, so one may still be lower."]}, "run_times": {"this_property": ["r²SCAN+rVV10 single point with electric field gradients, 2 runs (8 atoms): 10 s (1,125 k-points) and 15 s (2,400 k-points) on 16 vCPUs (AMD EPYC).", "r²SCAN+rVV10 single point (8 atoms, 576 k-points): 23 s on 4 vCPUs (AMD EPYC).", "Together these used 8.2 vCPU-minutes."]}}